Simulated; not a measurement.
{"formula": "Sr2AlNbO6", "space_group": "Fm-3m", "property": "the electronic and static permittivities, Born charges and optical vibrations at Γ", "method": {"name": "the dielectric response, starting from the crystal as relaxed in revPBE+D3", "program": "our DFT code", "run_in": "revPBE+D3", "as_run": ["Our DFT code calculated the response to a field and the vibrations at Γ by perturbation theory in revPBE+D3, for the relaxed crystal."], "by_quantity": ["birefringence: revPBE+D3, of the electrons alone, at long wavelengths; in size", "refractive index: revPBE+D3, of the electrons alone, at long wavelengths"], "in_general": "Perturbation theory gives the electronic permittivity and, except in most magnets, the Born charges. Where it can't take the ground state's functional, another stands in. Harmonic vibrations give the ions' part. Against measurements, r²SCAN's electronic permittivity was typically 5% off (HSE06's 2%), at worst 31% high or 66% low, and the top frequency 3%. Across 120 crystals, r²SCAN's static permittivity was typically 4% off below 20, and 21% above. Our DFT code gives the electrons' response and force constants. A repeat uses VASP. Our own scripts take slopes where runs give only forces or Berry phases, impose symmetry and sum rules, find the modes, and apply Gonze and Lee's formulas."}, "notes": ["Our DFT code calculated the response to a field and the vibrations at Γ by perturbation theory in revPBE+D3, for the relaxed crystal."], "caution": "Some of these results are doubtful; see the notes after them.", "structure": {"cell": {"a": 7.798}, "sites": [["Sr", "8c", 0.25, 0.25, 0.25], ["Al", "4a", 0, 0, 0], ["Nb", "4b", 0.5, 0.5, 0.5], ["O", "24e", 0.2455, 0, 0]], "relaxed_in": "revPBE+D3", "starting_structure": "a calculated one from the Materials Cloud three-dimensional crystals database, as copied in the data set Massive Atomic Diversity"}, "values": {"electronic_permittivity": 4.56, "static_permittivity": null, "refractive_index": 2.136, "birefringence": 0, "lowest_optical_vibration_at_Γ_in_cm⁻¹": -44, "highest_vibration_at_Γ_without_the_longitudinal_shift_in_cm⁻¹": 837, "highest_vibration_at_Γ_with_the_longitudinal_shift_in_cm⁻¹": 837}, "notes_on_the_results": {"notes": ["Electronic permittivity ε∞, with the ions held: 4.56. Well below the gap and above the vibrations, the mean gives a refractive index of 2.136.", "Born charges in e, as means over directions: Sr +2.60, Al +4.14, Nb +6.23, O −2.59 (principal values −3.91, −1.93 and −1.93).", "The static permittivity is too unsure to count as a result. A vibration at Γ is imaginary, at 44i cm⁻¹, so in revPBE+D3 the crystal would distort, unless zero-point motion or heat holds it. The ions' response holds only at a minimum. Moving the atoms along the vibration at 44i cm⁻¹ would lower the space group to I4/m, R-3 or C2/m, or further, depending on how its components are combined. As calculated, the static permittivity would be 27.2.", "Optical vibrations at Γ, without the longitudinal shift, in cm⁻¹: 44i (×3), 137 (×3), 146* (×3), 273 (×3), 298* (×3), 436* (×3), 450 (×3), 550 (×2), 632* (×3), 837. Those marked * are infrared-active. The lowest one's kinetic energy is 100% O, and the highest one's 100% O. With the field that a long polar wave brings, the polar vibrations reach 774 cm⁻¹ at most, so the highest frequency is still the 837 of one that isn't polar."], "on_the_method": {"caveats": ["The static permittivity is too unsure to count as a result. A vibration at Γ is imaginary, at 44i cm⁻¹, so in revPBE+D3 the crystal would distort, unless zero-point motion or heat holds it."]}}, "run_times": {"this_calculation": ["Our DFT code, revPBE+D3 DFPT Γ-point phonons, permittivity and Born charges with their ground state (10 atoms, 4×4×4 k-mesh, further k-points of its own for the field's response): 10 s on 4 vCPUs (AMD EPYC)."]}}